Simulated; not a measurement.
{"formula": "Sc4MgRu5", "space_group": "P4/mmm", "property": "magnetic ground state among collinear orders", "method": {"name": "r²SCAN", "program": "dft", "known_error": "On metals with no moment on V to Ni or in an f shell in our tests, it told rightly whether a magnet has a net moment or is an antiferromagnet in 4 of 7, gave moments to 7 of 18 that have no magnetic order, and made weak magnets' moments several times too large. Its competing phases and elements may have used any of our builds. Put on one zero, their energies agreed within 0.13 meV per atom in nine of ten, but about one magnetic run in fifty ended in another state."}, "notes": ["The moments are spins alone, and a site's is that within a sphere whose radius is about 0.4 of its atom's shortest bond.", "A label such as Ru2 counts that element's sites, in the structure's order."], "caution": "Some of these results are doubtful; see the notes after them.", "structure": {"cell": {"a": 3.19, "c": 15.773}, "sites": [["Sc", "2g", 0, 0, 0.1958], ["Sc", "2g", 0, 0, 0.3988], ["Mg", "1a", 0, 0, 0], ["Ru", "1d", 0.5, 0.5, 0.5], ["Ru", "2h", 0.5, 0.5, 0.0977], ["Ru", "2h", 0.5, 0.5, 0.2976]], "relaxed_in": "r²SCAN", "starting_structure": "a calculated one from the Alexandria database"}, "values": {"magnetic_order": "antiferromagnetic", "kind_of_order_is_decided_in_this_method": false, "net_moment_μB_per_formula_unit": 0.0, "site_moments_μB": {"Ru2": [0.27, -0.27], "Ru3": [0.06, -0.06]}, "list_of_orders": [{"order": "parallel spins", "energy_meV_per_magnetic_atom": 0}, {"order": "the ground state's order (spins opposed in all of the Ru2–Ru2 pairs at 12.72 Å)", "energy_meV_per_magnetic_atom": 0.8}, {"order": "no moments", "energy_meV_per_magnetic_atom": 3.0}]}, "ground_state": {"method": "r²SCAN", "program": "dft", "energy_above_hull_meV_per_atom": 82}, "notes_on_the_results": {"notes": ["By their coarse meshes of k-points, the list's energies can be several meV off.", "The magnetic order is undecided, since the lowest states are too close to rank with confidence. One of them has a net moment of 0.6 μB per formula unit, and the values are for another. Spins are parallel out to 11.91 Å, and opposed in all of the Ru2–Ru2 pairs at 12.69 Å and in none at 12.76 Å. The spins form (001) layers 3.1 to 12.7 Å apart, two up and two down. DFT often gives a metal weak moments that the real one lacks, so this one's may not be real.", "This is the lowest state found from 14 collinear starts. The list's distances and energies, per magnetic atom, are from rougher runs with fewer k-points, on the structure relaxed from parallel spins. With the two compared states relaxed and with the full k-points, this state lies 0.7 meV per magnetic atom below parallel spins. The atoms that count as magnetic here are 2/5 of the Ru."]}}